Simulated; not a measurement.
{"formula": "Pd2Pt3B2", "space_group": "C2/m", "property": "Bader charges", "method": {"name": "r²SCAN, with Bader's analysis of the density", "program": "our DFT code", "known_error": "In our tests on over 100 crystals, our DFT code's and VASP's mean charges of an element differed by 0.01 e in the median, and by about 0.3 e at most, in perchlorates, where our DFT code's match a calculation with all the electrons."}, "notes": ["A Bader charge is not an oxidation state: in a salt it's usually smaller, and in an alloy it also counts how the atoms share the space.", "Our own script averages the atoms' charges, and gives any maximum of the density on a bond between two like atoms of a non-metal or metalloid to those atoms.", "Electrons between the atoms, as in an electride, count as an atom's unless the density has a maximum there.", "The values leave out spin–orbit coupling."], "values": {"mean_charges_e": {"Pd": 0.02, "Pt": -0.3, "B": 0.43}, "mean_basin_volumes_Å3": {"Pd": 14.9, "Pt": 16.4, "B": 6.0}}, "structure": {"cell": {"a": 9.311, "b": 2.845, "c": 7.326, "beta": 110.24}, "sites": [["Pd", "4i", 0.3187, 0, 0.2075], ["Pt", "2a", 0, 0, 0], ["Pt", "4i", 0.1059, 0, 0.4102], ["B", "4i", 0.3486, 0, 0.7765]], "relaxed_in": "r²SCAN", "starting_structure": "a calculated one from the Alexandria database"}, "ground_state": {"method": "r²SCAN", "program": "our DFT code", "energy_above_hull_meV_per_atom": 63, "magnetic_order": "none"}, "run_times": {"this_property": ["Our DFT code, r²SCAN single point with Bader charges (7 atoms, 972 k-points): 66 s on 4 vCPUs (Intel Xeon)."]}}